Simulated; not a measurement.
{"step": "CH2CHCH* → CH2CHC* + H*", "face": "Pt(111)", "about": "Part of a network of reactions for the thermal atomic layer deposition of Pt on itself. The slab was cut from the crystal at rev-vdW-DF2's lattice (a = 3.954 Å), and is 6.8 Å thick, with its lowest 50% of atoms held. In rev-vdW-DF2's tests of this slab with Cl, CO and an adatom, a finer k-mesh than the energies' moved an energy of adsorption by up to 0.02 eV (1.5%), a wider cell (where the site was the same) by 0.03 eV (1.7%), and more held layers by 0.04 eV (2.7%), where the percentages are of those energies' mean size.", "method": "Plane-wave PAW DFT in our DFT code. rev-vdW-DF2 made the structures and vibrations, from starts that learned potentials proposed, and r²SCAN+rVV10, optB88-vdW and RPBE are single points on those structures. optB88-vdW is close kin to rev-vdW-DF2, so their agreement shows little, and RPBE has no dispersion, so it binds large fragments too weakly. A star marks what is adsorbed. Each fragment is alone in its cell on a clean face, where a film that grows is crowded and rough. Energies are electronic, with no zero-point energy unless they say so. The slab is Pt76, with its lowest 38 atoms held, in a cell of 1.29 nm² by 22.5 Å, with a dipole correction. Its k-mesh is 2×2 shifted for structures and 3×3 shifted for energies, which are extrapolated from a Gaussian smearing of 0.2 eV. Each energy had a search for lower electronic states. rev-vdW-DF2's also tested for a magnet, and the other methods have spin only where it found one. Wavenumbers are with the slab held still, so by the reduced mass the stretch of a bond to one of its atoms is too low, by up to about half where that atom is much the lighter. Reactants and products are each at their lowest found, and apart, from runs that aren't among those timed here. Atoms count as bonded within 1.22 times the sum of their covalent radii plus 0.1 Å, and hollows of different stacking aren't told apart.", "search": "The learned potential PET-MAD began 18 scans and 40 guesses with the bonds half made, and refined the lowest, which it also tried at 24 other places. Another learned potential climbed from 32 copies of the lowest tops. DFT tried 2 of the lowest paths, and a lower one may exist. Moves between sites and conformers are taken to be faster than the step. One calculator jumped between all these structures, which is the likely cause of any warning on its trajectory's energy.", "known_errors": ["Against 15 barriers of small molecules on Ru, Rh, Ir and NiAl, derived from measurements (three are those of functionals that match molecular beams, one of them RPBE), the mean absolute error was 0.41 eV (46% of the mean size) in rev-vdW-DF2, 0.50 (55%) in r²SCAN+rVV10, 0.35 (39%) in optB88-vdW and 0.16 (18%) in RPBE. On average rev-vdW-DF2 put the 7 from the gas 0.56 eV (77%) too low, the 5 splittings on the surface 0.29 eV (31%) too low and the 3 recombinations 0.28 eV (22%) too high. In rev-vdW-DF2, 29 differences between them of over 0.2 eV (0.87 on average) were 58% off, and 86% had the right sign. So rev-vdW-DF2 missed our pass mark (0.2 eV and 25%, with differences under 50% off and 85% right in sign). RPBE met it. Trends between faces are barely tested. No measured case had a halogen, a precursor or a large ligand, or was on Mo or a silicide.", "A random 162 steps were searched again on PET-MAD alone, about three times as hard and from another seed. In rev-vdW-DF2 its top was over 0.1 eV lower (about 14% of a typical barrier) in 24, and that much higher in 11. Only 10 of the lower ones were converged saddles that lead to the products, and those were at most 0.5 eV lower.", "As a test of the program alone, VASP made r²SCAN+rVV10 single points on the same structures for 1099 steps of smaller fragments without spin. Its barriers differed from our DFT code's by a mean 0.004 eV (0.6% of their mean size), and by at most 0.03."], "outcome": "The top is a saddle that was converged on DFT's forces, with a negative curvature along its mode. DFT relaxations from its two sides gave the structures before and after it. Those could stop at 0.05 eV/Å, so either may be a shelf and no true minimum.", "top_above_the_reactants_eV": {"rev-vdW-DF2": 0.48, "r²SCAN+rVV10": 0.36, "optB88-vdW": 0.59, "RPBE": 0.57, "range": "0.23 eV, 46% of their mean size (0.23 eV without RPBE)"}, "reaction_energy_eV": {"rev-vdW-DF2": -0.11, "r²SCAN+rVV10": -0.28, "optB88-vdW": -0.01, "RPBE": -0.03, "range": "0.27 eV, 251% of their mean size (0.27 eV without RPBE)", "signs": "too near zero to tell"}, "rates": {"about": "By transition-state theory, at kT/h over the highest in free energy of the top and the two sides, with no tunnelling, diffusion or count of equivalent paths. Where two fragments meet, a constant is per site, and is to be multiplied by both coverages. The adsorbate's atoms vibrate harmonically on a rigid slab, with imaginary modes and those under 50 cm⁻¹ raised to that, which understates the entropy of what is loosely bound.", "°C": [200, 300, 400], "forward": {"rev-vdW-DF2_zero_point_change_to_the_top_eV": -0.12, "rev-vdW-DF2_prefactor_over_the_top_at_300_°C_per_s": "1.0e+13", "log10_rate_constant_per_s": {"rev-vdW-DF2": [9.1, 9.9, 10.4], "r²SCAN+rVV10": [10.4, 10.9, 11.3], "optB88-vdW": [8.0, 8.9, 9.6], "RPBE": [8.1, 9.0, 9.7], "range": [2.4, 2.0, 1.7], "range_without_RPBE": [2.4, 2.0, 1.7]}}, "backward": {"rev-vdW-DF2_zero_point_change_to_the_top_eV": 0.01, "rev-vdW-DF2_prefactor_over_the_top_at_300_°C_per_s": "9.0e+12", "log10_rate_constant_per_s": {"rev-vdW-DF2": [6.5, 7.6, 8.4], "r²SCAN+rVV10": [6.0, 7.2, 8.1], "optB88-vdW": [6.4, 7.6, 8.4], "RPBE": [6.3, 7.5, 8.3], "range": [0.5, 0.4, 0.3], "range_without_RPBE": [0.5, 0.4, 0.3]}}}, "in_rev-vdW-DF2": {"apart": {"CH2CHCH*": "C to 2 Pt; C to 1 Pt (×2)", "CH2CHC*": "C to 3 Pt; C to 1 Pt (×2)", "H*": "H to 3 Pt"}, "along_the_path": {"before": {"eV_against_the_top_on_the_structures_mesh": -0.4, "parting_C1–H2_Å": 1.1, "bonded": "C to 2 Pt; C to 1 Pt (×2)"}, "top": {"eV_against_the_top_on_the_structures_mesh": 0.0, "parting_C1–H2_Å": 1.51, "bonded": "C to 3 Pt; H to 1 Pt; C to 1 Pt (×2)"}, "after": {"eV_against_the_top_on_the_structures_mesh": -0.44, "parting_C1–H2_Å": 2.52, "bonded": "C to 3 Pt; H to 1 Pt; C to 1 Pt (×2)"}}, "at_the_top": {"bonds_to_the_slab_Å": {"C1–Pt(s)": [1.98, 2.08, 2.15], "H2–Pt(s)": [1.65], "C3–Pt(s)": [2.17], "C5–Pt(s)": [2.11]}, "own_bonds_Å": {"C1–C3": 1.44, "C3–H4": 1.1, "C3–C5": 1.5, "C5–H6": 1.1, "C5–H7": 1.1}, "bader_charge_e": -0.08, "bader_charges_e": {"C1": -0.26, "H2": 0.06, "C3": -0.02, "H4": 0.08, "C5": -0.04, "H6": 0.06, "H7": 0.04}, "work_function_eV": {"clean": 5.95, "with_it": 5.34}, "d_band_centre_of_the_bonded_atoms_when_clean_eV": -2.18, "largest_move_of_a_slab_atom_Å": 0.23, "wavenumbers_cm-1": "788i 184 270 349 429 468 498 544 618 716 824 958 1024 1075 1152 1300 1389 1885 2957 3023 3039", "structure_Å": "C1 0.00 0.00 1.16; H2 1.37 0.18 1.77; C3 -0.96 0.66 2.00; H4 -0.64 1.41 2.73; C5 -2.32 0.04 2.13; H6 -2.29 -0.98 2.54; H7 -3.01 0.68 2.69; Pt(s) -0.52 -1.52 0.02; Pt(s) -0.96 1.55 0.02; Pt(s) 1.81 0.30 0.18; Pt(s) -3.08 -0.24 0.18"}}, "run_times": ["a search for a fragment's poses with the learned potential PET-MAD (83 atoms): 351 s on 16 vCPUs (AMD EPYC).", "a search for a step's saddles with the learned potential PET-MAD (83 atoms): 608 s on 16 vCPUs (AMD EPYC).", "rev-vdW-DF2 search for a saddle and its ends in our DFT code, with the learned potential PET-MAD choosing the steps (83 atoms): 568 s on 16 vCPUs (AMD EPYC).", "rev-vdW-DF2 relaxation of a slab in our DFT code (76 atoms): 85 s on 16 vCPUs (Intel Xeon).", "rev-vdW-DF2 single point on a slab in our DFT code, with a search for lower electronic states, 3 runs (76 to 83 atoms): 46 to 482 s each on 16 vCPUs (AMD EPYC, Intel Xeon).", "r²SCAN+rVV10 single point on a slab in our DFT code, with a search for lower electronic states, 2 runs (76 to 83 atoms): 208 to 267 s each on 16 vCPUs (AMD EPYC).", "optB88-vdW single point on a slab in our DFT code, with a search for lower electronic states, 2 runs (76 to 83 atoms): 71 to 255 s each on 16 vCPUs (AMD EPYC, Intel Xeon).", "RPBE single point on a slab in our DFT code, with a search for lower electronic states, 2 runs (76 to 83 atoms): 72 to 78 s each on 16 vCPUs (AMD EPYC).", "searches for saddles and their ends with a learned potential, and not DFT (83 atoms): 14 s on one shared H100.", "rev-vdW-DF2 force constants of an adsorbate by finite differences in our DFT code, 2 runs (83 atoms): 445 to 732 s each on 16 vCPUs (AMD EPYC)."]}